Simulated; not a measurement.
{"formula": "Ca2InSbO6", "space_group": "P2_1/c", "property": "orbital make-up of the electronic states", "method": {"name": "r²SCAN, with Löwdin's projections of the states", "program": "our DFT code", "known_error": "In our tests on 61 crystals, our DFT code and VASP agreed within 0.05 eV on a centre and 1 point on a share nine times in ten, but another choice of orbitals often changes a share by 10 to 60% of itself, and typically moves a centre by 0.1 eV, or by 0.3 for an early metal's d and 0.7 for a metal's p."}, "notes": ["Our DFT code projects the states on free atoms' orbitals, made orthogonal by Löwdin's method, and our own script averages over energy, so counts and shares are approximate.", "A shell's centre is the mean energy of the middle 80% of its filled states, over all its element's atoms, and its marks are the means around their 10% and 90% points. Its count includes its share of the bonds, so a formally empty shell has one too.", "What a shell has below the lowest energy that is counted, as in the 2s bands of N, O and F, is left out, so its count can be short.", "Energies are from the valence-band top, and states are counted down to −12 eV, or −17 for In 5s and Sb 5s. A shell may have gaps between its marks, so its centre is a mean and needn't be a level. Weight in a distant band can pull a mark far out, and the centre too.", "The shares of the highest filled and the lowest empty state are means over any states that are degenerate with them. Those within 0.3 eV can differ, since a flatter band nearby can outweigh that state.", "The rest of the states lies in shells that aren't named, such as most elements' outer s, or in no orbital, as between the atoms. At the lowest empty state it is so large that the named shells are a poor description. Most metals' empty p shells aren't projected on, so their neighbours' counts and shares take in part of that weight.", "The empty d shell of Ca is projected on for the shares, and not for the counts.", "The d shell of Ca is wide enough to take in part of the neighbours' states, so its weight in the filled states can be too high.", "These states are calculated without spin–orbit coupling, which would split In 5p and Sb 5p.", "The remaining notes are on the crystal's structure and ground state.", "The gap in r²SCAN is typically 20 to 30% too narrow, by our tests."], "values": {"filled_shells": {"In 5s": {"electrons_per_atom": 0.6, "centre_eV": -5.17, "lower_mark_eV": -11.7, "upper_mark_eV": -2.1}, "In 5p": {"electrons_per_atom": 0.7, "centre_eV": -2.97, "lower_mark_eV": -5.2, "upper_mark_eV": -1.4}, "Sb 5s": {"electrons_per_atom": 0.7, "centre_eV": -7.28, "lower_mark_eV": -8.5, "upper_mark_eV": -5.9}, "Sb 5p": {"electrons_per_atom": 1.1, "centre_eV": -3.95, "lower_mark_eV": -5.2, "upper_mark_eV": -2.3}, "O 2p": {"electrons_per_atom": 5.1, "centre_eV": -1.55, "lower_mark_eV": -4.4, "upper_mark_eV": -0.3}}, "shares_within_0.3_eV_of_the_valence_band_top_percent": {"O 2p": 95, "Ca 3d": 2, "the rest": 2}, "shares_within_0.3_eV_of_the_conduction_band_bottom_percent": {"O 2p": 25, "In 5s": 20, "Sb 5s": 17, "In 5p": 1, "Ca 3d": 1, "the rest": 36}, "shares_of_the_highest_filled_state_percent": {"O 2p": 96, "Ca 3d": 1, "the rest": 3}, "shares_of_the_lowest_empty_state_percent": {"O 2p": 23, "In 5s": 20, "Sb 5s": 17, "the rest": 40}}, "structure": {"cell": {"a": 5.521, "b": 5.712, "c": 9.638, "beta": 124.82}, "sites": [["Ca", "4e", 0.2336, 0.0548, 0.7485], ["In", "2a", 0, 0, 0], ["Sb", "2d", 0.5, 0, 0.5], ["O", "4e", 0.1559, 0.1899, 0.4479], ["O", "4e", 0.2557, 0.7121, 0.4407], ["O", "4e", 0.3677, 0.0422, 0.2613]], "relaxed_in": "r²SCAN", "starting_structure": "a calculated one from the Open Quantum Materials Database"}, "ground_state": {"method": "r²SCAN", "program": "our DFT code", "energy_above_hull_meV_per_atom": 0, "magnetic_order": "none"}, "run_times": {"this_property": ["Our DFT code, r²SCAN single point with density of states, 2 runs (20 atoms, 100 k-points, 700-point k-mesh for the density of states): 47 to 49 s each on 16 vCPUs (AMD EPYC).", "Of these, the runs added for the analysis of the shells (methods run: r²SCAN) used 13 vCPU-minutes.", "Of these, the runs added for the analysis of the band edges (methods run: r²SCAN) used 13 vCPU-minutes.", "A calculation may also rest on runs that weren't added for it."]}}